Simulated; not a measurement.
{"step": "Ir(Me-amd)(CO)2* + H* → Ir(CO)2* + HMe-amd*", "abbreviations": {"HMe-amd": "N,N'-dimethylacetamidine, C4H10N2", "Me-amd": "N,N'-dimethylacetamidinate, C4H9N2"}, "face": "IrSi(011)", "about": "Part of a network of reactions for the thermal atomic layer deposition of IrSi on itself. The slab was cut from the crystal at rev-vdW-DF2's lattice (a = 5.556, b = 3.295, c = 6.265 Å), and is 7.4 Å thick, with its lowest 50% of atoms held and Si outermost. In rev-vdW-DF2 it had the lowest surface energy, by only 1 to 3%, of 38 endings of 9 low-index faces that aren't polar, each in its smallest cell, at chemical potentials midway between those of the film's equilibria with its two neighbouring solids. In rev-vdW-DF2's tests of this slab with Cl, CO and an adatom, a finer k-mesh than the energies' moved an energy of adsorption by up to 0.03 eV (1.6%), and more held layers by 0.07 eV (4.1%), where the percentages are of those energies' mean size.", "method": "Plane-wave PAW DFT in our DFT code. rev-vdW-DF2 made the structures and vibrations, from starts that learned potentials proposed, and r²SCAN+rVV10, optB88-vdW and RPBE are single points on those structures. optB88-vdW is close kin to rev-vdW-DF2, so their agreement shows little, and RPBE has no dispersion, so it binds large fragments too weakly. A star marks what is adsorbed. Each fragment is alone in its cell on a clean face, where a film that grows is crowded and rough. Energies are electronic, with no zero-point energy unless they say so. The slab is Ir48Si48, with its lowest 48 atoms held, in a cell of 1.57 nm² by 25 Å, with a dipole correction. Its k-mesh is 2×2 shifted for structures and 2×2 shifted for energies, which are extrapolated from a Gaussian smearing of 0.2 eV. Each energy had a search for lower electronic states. rev-vdW-DF2's also tested for a magnet, and the other methods have spin only where it found one. Wavenumbers are with the slab held still, so by the reduced mass the stretch of a bond to one of its atoms is too low, by up to about half where that atom is much the lighter. Reactants and products are each at their lowest found, and apart, from runs that aren't among those timed here. For a metal complex that any cycle doses, a whole silane, H2, O2, O3 and N2O, that is only among the forms in which it lands from the gas. Atoms count as bonded within 1.22 times the sum of their covalent radii plus 0.1 Å, and hollows of different stacking aren't told apart.", "search": "The learned potential PET-MAD began 64 scans, and refined the lowest, which it also tried at 24 other places. Another learned potential climbed from 32 copies of the lowest tops. DFT tried 1 of the lowest paths, and a lower one may exist. Moves between sites and conformers are taken to be faster than the step. One calculator jumped between all these structures, which is the likely cause of any warning on its trajectory's energy.", "known_errors": ["Against 15 barriers of small molecules on Ru, Rh, Ir and NiAl, derived from measurements (three are those of functionals that match molecular beams, one of them RPBE), the mean absolute error was 0.41 eV (46% of the mean size) in rev-vdW-DF2, 0.50 (55%) in r²SCAN+rVV10, 0.35 (39%) in optB88-vdW and 0.16 (18%) in RPBE. On average rev-vdW-DF2 put the 7 from the gas 0.56 eV (77%) too low, the 5 splittings on the surface 0.29 eV (31%) too low and the 3 recombinations 0.28 eV (22%) too high. In rev-vdW-DF2, 29 differences between them of over 0.2 eV (0.87 on average) were 58% off, and 86% had the right sign. So rev-vdW-DF2 missed our pass mark (0.2 eV and 25%, with differences under 50% off and 85% right in sign). RPBE met it. Trends between faces are barely tested. No measured case had a halogen, a precursor or a large ligand, or was on Mo or a silicide.", "In all 26 whole reactions that were checked against tabulated enthalpies (of metal halides, carbonyls and RuO₄), all four methods put the way from the gaseous precursor to the film too far uphill, by a mean 1.6 to 1.9 eV a molecule (47% to 57% of the mean size). Their spread doesn't show this error, and how it's shared among the steps is unknown.", "A random 162 steps were searched again on PET-MAD alone, about three times as hard and from another seed. In rev-vdW-DF2 its top was over 0.1 eV lower (about 14% of a typical barrier) in 24, and that much higher in 11. Only 10 of the lower ones were converged saddles that lead to the products, and those were at most 0.5 eV lower.", "As a test of the program alone, VASP made r²SCAN+rVV10 single points on the same structures for 1099 steps of smaller fragments without spin. Its barriers differed from our DFT code's by a mean 0.004 eV (0.6% of their mean size), and by at most 0.03."], "outcome": "The top is a saddle that was converged on DFT's forces, with a negative curvature along its mode. DFT relaxations from its two sides gave the structures before and after it. Those could stop at 0.05 eV/Å, so either may be a shelf and no true minimum.", "top_above_the_reactants_eV": {"rev-vdW-DF2": 0.48, "r²SCAN+rVV10": 0.54, "optB88-vdW": 0.5, "RPBE": 0.43, "range": "0.11 eV, 23% of their mean size (0.06 eV without RPBE)"}, "reaction_energy_eV": {"rev-vdW-DF2": -0.64, "r²SCAN+rVV10": -0.57, "optB88-vdW": -0.73, "RPBE": -1.16, "range": "0.59 eV, 76% of their mean size (0.16 eV without RPBE)", "signs": "agree"}, "rates": {"about": "By transition-state theory, at kT/h over the highest in free energy of the top and the two sides, with no tunnelling, diffusion or count of equivalent paths. Where two fragments meet, a constant is per site, and is to be multiplied by both coverages. The adsorbate's atoms vibrate harmonically on a rigid slab, with imaginary modes and those under 50 cm⁻¹ raised to that, which understates the entropy of what is loosely bound.", "°C": [200, 300, 400], "forward": {"rev-vdW-DF2_zero_point_change_to_the_top_eV": -0.05, "rev-vdW-DF2_prefactor_over_the_top_at_300_°C_per_s": "3.9e+12", "log10_rate_constant_per_s": {"rev-vdW-DF2": [8.0, 8.8, 9.4], "r²SCAN+rVV10": [7.4, 8.3, 9.0], "optB88-vdW": [7.8, 8.6, 9.2], "RPBE": [8.6, 9.3, 9.8], "range": [1.2, 1.0, 0.8], "range_without_RPBE": [0.6, 0.5, 0.4]}}, "backward": {"rev-vdW-DF2_zero_point_change_to_the_top_eV": -0.16, "rev-vdW-DF2_prefactor_over_the_top_at_300_°C_per_s": "5.4e+10", "log10_rate_constant_per_s": {"rev-vdW-DF2": [0.6, 2.3, 3.6], "r²SCAN+rVV10": [0.7, 2.4, 3.6], "optB88-vdW": [-0.6, 1.4, 2.8], "RPBE": [-4.4, -1.8, 0.1], "range": [5.1, 4.2, 3.5], "range_without_RPBE": [1.3, 1.0, 0.8]}}}, "in_rev-vdW-DF2": {"apart": {"Ir(Me-amd)(CO)2*": "Ir to 3 Ir and 2 Si; N to 1 Si; C to 1 Ir and 1 Si; O to 1 Si", "H*": "H to 1 Ir", "Ir(CO)2*": "Ir to 4 Ir and 2 Si", "HMe-amd*": "N to 1 Si"}, "along_the_path": {"before": {"eV_against_the_top_on_the_structures_mesh": -0.19, "parting_Ir1–N12_Å": 2.17, "forming_N12–H21_Å": 2.19, "bonded": "Ir to 2 Ir and 1 Si; N to 1 Si; C to 1 Ir and 1 Si; O to 1 Si; H to 1 Ir"}, "top": {"eV_against_the_top_on_the_structures_mesh": 0.0, "parting_Ir1–N12_Å": 2.31, "forming_N12–H21_Å": 1.43, "bonded": "Ir to 2 Ir and 2 Si; N to 1 Si; C to 1 Ir; O to 1 Si; H to 1 Ir"}, "after": {"eV_against_the_top_on_the_structures_mesh": -0.82, "parting_Ir1–N12_Å": 3.52, "forming_N12–H21_Å": 1.04, "bonded": "Ir to 4 Ir and 2 Si; N to 1 Si; C to 1 Ir; O to 1 Si"}}, "at_the_top": {"bonds_to_the_slab_Å": {"Ir1–Si(s)": [2.42, 2.96], "Ir1–Ir(s)": [2.77, 2.88], "N6–Si(s)": [1.86], "C19–Ir(s)": [1.96], "O20–Si(s)": [1.95], "H21–Ir(s)": [1.73]}, "own_bonds_Å": {"C2–N6": 1.47, "N6–C7": 1.34, "C7–C8": 1.5, "Ir1–N12": 2.31, "C7–N12": 1.35, "N12–C13": 1.47, "Ir1–C17": 1.84, "C17–O18": 1.16, "Ir1–C19": 1.99, "C19–O20": 1.27}, "bader_charge_e": -1.0, "bader_charges_e": {"Ir1": 0.23, "C2": 0.31, "N6": -1.38, "C7": 0.99, "C8": 0.02, "N12": -1.04, "C13": 0.32, "C17": 0.92, "O18": -1.12, "C19": 0.53, "O20": -1.25}, "work_function_eV": {"clean": 4.95, "with_it": 4.06}, "d_band_centre_of_the_bonded_atoms_when_clean_eV": -2.1, "largest_move_of_a_slab_atom_Å": 0.27, "wavenumbers_cm-1": "594i 43 52 66 77 88 92 118 122 131 171 179 186 219 251 253 294 303 343 399 422 446 457 483 505 524 533 593 614 716 809 898 978 991 1016 1027 1087 1105 1117 1135 1155 1345 1356 1377 1396 1412 1413 1429 1436 1443 1447 1456 1491 1974 2917 2929 2948 2984 2991 2998 3007 3016 3073", "structure_Å": "Ir1 0.00 0.00 1.27; C2 4.13 -2.53 2.60; H3 4.15 -3.49 3.14; H4 4.42 -1.71 3.27; H5 4.86 -2.57 1.78; N6 2.80 -2.27 2.01; C7 1.73 -2.26 2.82; C8 1.90 -2.58 4.28; H9 2.77 -2.04 4.69; H10 2.10 -3.66 4.42; H11 1.02 -2.31 4.86; N12 0.50 -1.99 2.33; C13 -0.68 -2.46 3.07; H14 -0.52 -3.48 3.47; H15 -0.96 -1.78 3.88; H16 -1.52 -2.50 2.36; C17 -0.66 0.83 2.78; O18 -1.00 1.41 3.73; C19 1.90 0.55 1.11; O20 2.90 1.10 1.67; H21 0.42 -2.49 0.99; Si(s) -0.29 -0.50 -1.63; Ir(s) -0.03 1.87 -0.92; Ir(s) 1.92 -0.15 -0.72; Si(s) -1.98 0.77 0.10; Si(s) 2.79 -2.28 0.16; Si(s) 4.05 1.09 0.10; Ir(s) 0.47 -2.68 -0.73"}}, "run_times": ["a search for a fragment's poses with the learned potential PET-MAD (116 atoms): 2,002 s on 16 vCPUs (Intel Xeon).", "a search for a step's saddles with the learned potential PET-MAD (117 atoms): 4,437 s on 16 vCPUs (Intel Xeon).", "rev-vdW-DF2 search for a saddle and its ends in our DFT code, with the learned potential PET-MAD choosing the steps (117 atoms): 782 s on 16 vCPUs (AMD EPYC).", "rev-vdW-DF2 relaxation of a slab in our DFT code (96 atoms): 55 s on 16 vCPUs (AMD EPYC).", "rev-vdW-DF2 single point on a slab in our DFT code, with a search for lower electronic states, 3 runs (96 to 117 atoms): 29 to 448 s each on 16 vCPUs (AMD EPYC).", "r²SCAN+rVV10 single point on a slab in our DFT code, with a search for lower electronic states, 2 runs (96 to 117 atoms): 116 to 488 s each on 16 vCPUs (AMD EPYC, Intel Xeon).", "optB88-vdW single point on a slab in our DFT code, with a search for lower electronic states, 2 runs (96 to 117 atoms): 31 to 59 s each on 16 vCPUs (AMD EPYC).", "RPBE single point on a slab in our DFT code, with a search for lower electronic states, 2 runs (96 to 117 atoms): 21 to 31 s each on 16 vCPUs (AMD EPYC).", "searches for saddles and their ends with a learned potential, and not DFT (117 atoms): 12 s on one shared H100.", "rev-vdW-DF2 force constants of an adsorbate by finite differences in our DFT code, 4 runs (117 atoms): 795 to 1,278 s each on 16 vCPUs (AMD EPYC, Intel Xeon)."]}